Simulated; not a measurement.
{"formula": "Cu3Sb(PO4)4", "space_group": "Pm", "property": "refractive index and optical absorption", "method": {"name": "r²SCAN by independent particles, moved to HSE06's gap, without excitons, local fields, phonons or spin–orbit coupling", "program": "dft", "known_error": "We have no test on magnets, and in our tests on 54 other crystals with direct gaps over 1.2 eV, it missed the refractive index measured below the gap by 3% on average."}, "notes": ["HSE06 can hold up moments and open a false gap in a compound of more than divalent copper that is really a metal.", "The onsets share the error of HSE06's gap. In our tests on nine magnetic oxides of copper, HSE06's gap was always wider than the measured one, by 1.4 eV on average.", "The remaining notes are on the crystal's structure and ground state.", "r²SCAN can choose the wrong magnetic order, or give one to a crystal that really has none."], "caution": "Some of these results are doubtful; see the notes after them.", "structure": {"cell": {"a": 4.796, "b": 5.853, "c": 9.66, "beta": 91.62}, "sites": [["Cu", "1a", 0, 0, 0], ["Cu", "1a", 0.3223, 0, 0.518], ["Cu", "1b", 0.5251, 0.5, 0.9532], ["Sb", "1b", 0.8661, 0.5, 0.4404], ["P", "1a", 0.5413, 0, 0.822], ["P", "1a", 0.8269, 0, 0.3087], ["P", "1b", 0.0574, 0.5, 0.1279], ["P", "1b", 0.3059, 0.5, 0.6389], ["O", "1a", 0.1341, 0, 0.3453], ["O", "1a", 0.2289, 0, 0.8425], ["O", "1a", 0.5814, 0, 0.6646], ["O", "1a", 0.7576, 0, 0.1576], ["O", "1b", 0.1279, 0.5, 0.2923], ["O", "1b", 0.2814, 0.5, 0.7908], ["O", "1b", 0.6129, 0.5, 0.5963], ["O", "1b", 0.7414, 0.5, 0.1198], ["O", "2c", 0.1991, 0.2909, 0.066], ["O", "2c", 0.1379, 0.3029, 0.5615], ["O", "2c", 0.702, 0.2035, 0.8915], ["O", "2c", 0.6792, 0.2114, 0.3831]], "relaxed_in": "r²SCAN", "starting_structure": "a calculated one from the Materials Project"}, "values": {"refractive_index_at_long_wavelengths": 2.24, "electronic_permittivity": 5.02, "refractive_index_at_589_nm": 1.92, "refractive_index_at_589_nm_by_polarisation": {"at 39° from a": 1.63, "at 40° from b": 2.08, "at 4° from c": 2.2}, "birefringence_at_long_wavelengths": 0.431, "birefringence_at_589_nm": 0.572, "abbe_number": null, "onset_of_direct_absorption_at_1_per_μm_eV": 1.39, "onset_above_band_gap_eV": 0.02, "onset_of_direct_absorption_at_10_per_μm_eV": 1.39, "direct_absorption_at_589_nm_per_μm": 16, "efficiency_of_an_ideal_solar_cell_0.5_μm_thick_by_direct_absorption_percent": 33.0}, "ground_state": {"method": "r²SCAN", "program": "dft", "energy_above_hull_meV_per_atom": 81, "magnetic_order": "antiferromagnetic"}, "notes_on_the_results": {"notes": ["Every transition is moved up by 1.08 eV, which makes the least direct gap 1.39 eV, as in HSE06. That is also its band gap, to within 0.02 eV.", "The transition across r²SCAN's least direct gap is weak: its Kane energy 2|p|²/m is 0.10 eV, as a mean over polarisations. No transition at that point up to 3.0 eV higher has a mean Kane energy of 1 eV. But absorption is strong just above that gap, so the transition across the least direct gap doesn't describe the edge.", "Some polarisation reaches 1 per μm at 1.39 eV, and at 2.12 eV all of them do, a spread of 0.73 eV. The first polarisation lies nearly perpendicular to the bc plane and the last at 7° from c, 85° apart.", "Up to 8 eV, the mean ε₂, smoothed by 0.1 eV, has peaks of 3.9 at 1.8 eV, 2.2 at 2.8 eV and 1.4 at 4.9 eV.", "Light of 589 nm lies above the direct gap, so the index there is the real part of a complex one, which we haven't tested and which can change fast with the wavelength. The mean index rises by 0.5345 from 656 to 486 nm, for an Abbe number of 1.7, which doesn't count, since the crystal absorbs at or near those wavelengths.", "Sunlight (AM1.5G) offers 33.9 mA/cm² above the band gap of 1.37 eV, of which a film 500 nm thick on a mirror, with no reflection at its front, absorbs 33.3. With only the radiative loss of a perfect absorber with that gap, a film's efficiency would be 33.0%. That is as uncertain as the absorption near the edge.", "The shift exceeds the gap that it corrects, so the strength of the absorption near the edge is uncertain. Where that absorption is strong, the index is uncertain too, even at long wavelengths. In a magnet one shift for all transitions is crude, and those within an ion's own shell, which colour many such crystals, are missing. Its magnetic order, with its orbitals, has less symmetry than the given structure, and so adds to any difference between polarisations. Domains, or warmth, would average that part out. If p, d or f levels of Sb form a band edge, spin–orbit coupling mixes them, which can brighten a weak or forbidden transition, though not one that parity forbids, and can shrink the spread between polarisations.", "The remaining notes are on the crystal's structure and ground state.", "In its magnetic order, a distortion strains the crystal by up to 0.4% and shifts atoms by up to 0.06 Å, which is averaged out in the structure that is given.", "The ground state's band edges weren't searched for again with spin–orbit coupling, so its gap with that may be too wide.", "Without a U, the gap in r²SCAN of a compound with moments on an open d shell can be several times too narrow."]}, "run_times": {"this_property": ["HSE06 single point with band energies (48 atoms, 20 k-points, bands at 7 k-points, spin-polarised): 2.8 min on 32 vCPUs (AMD EPYC).", "r²SCAN single point with independent-particle optics (48 atoms, 168 k-points, 84-point k-mesh for the optics, 313 bands, k·p interpolation between the k-points, spin-polarised): 8.8 min on 16 vCPUs (AMD EPYC).", "r²SCAN single point with independent-particle optics (48 atoms, 168 k-points, 1 k-point for the optics, 54 empty bands, spin-polarised): 13 min on 16 vCPUs (AMD EPYC).", "Together these used 7.4 vCPU-hours."]}}